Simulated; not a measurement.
{"title": "Electromigration barriers: the Si vacancy on ZrSi(010)", "crystal": {"formula": "ZrSi", "structure": "CrB type", "space group": "Cmcm (63)", "r²SCAN conventional cell's edges in Å, and its angles": [3.769, 9.945, 3.76, 90.0, 90.0, 90.0]}, "face": "An ideal cut, bare and relaxed, with no search for a reconstruction or segregation. It has Si outermost. Of this plane's 4 ideal cuts it's the lowest in r²SCAN, at the exact composition. Those cuts are all between whole layers. A face with only part of its top layer wasn't among them, and can be lower.", "method": "Plane-wave PAW DFT, in a periodic slab of 64 atoms, 8.4 Å thick, with its lowest layers held, about 15 Å of vacuum and a dipole correction, at the perfect crystal's lattice at 0 K, with no spin–orbit coupling or zero-point energy. The learned potential PET-MAD proposed the starting structures, and gives none of the values. Structures and vibrations are r²SCAN's, without spin, with 0.25 eV of Gaussian smearing and k-points about 0.21 Å⁻¹ apart. Energies are single points on an interpolated mesh that is twice as fine, extrapolated from 0.15 eV of smearing to none, each with a search for lower electronic and magnetic states at 0.42 Å⁻¹. PBEsol and RPBE take those structures, scaled to their own volumes of the crystal. The smooth cutoff's middle is 360 eV in r²SCAN and 360 eV in the others.", "lab_check": "This method missed its lab check. The main method differed from 11 measured barriers of a metal's own adatom, on faces of Al, Cu, Ir, Rh and W, by 22% on average (9 too high), and gave no value for 1 more. Our limit for passing is 20%. Vacancies, formation energies and compounds' faces are unchecked.", "our_tests": "In r²SCAN, on pure metals, larger slabs moved 47 defects' easiest barriers on average by 5% of their mean size (0.29 eV at most, and 8 by over 10%), their formation energies by 10% (0.22 eV, and 22), and 39 activation energies by 4% (0.28 eV, and 7). Denser k-points moved barriers and activation energies by under 1% on average, and δD's prefactor by up to twofold. Compounds' faces weren't tested so. A search can miss a lower form or route. ", "about": "As this defect travels it carries 1 Si atom the other way. A migration barrier is the highest saddle of the lowest route found on which the defect advances without end, over the lowest form that has the same atoms, which needn't lie on that route. How much it carries depends on its number too, so the activation energy adds its formation energy, with atoms taken from or given to the bulk. That is an effective energy at 300 °C, with the chemical potentials that the bulk's single defects set at the exact composition. δD is its number per area in equilibrium, with its vibrations' entropy, times its diffusion coefficient and an atom's volume, on a terrace with no steps or thermal expansion. Neither δD nor the activation energy is given where it forms for under 0.15 eV in this slab, since a face with so cheap a defect wouldn't stay as it was cut. Rates are from classical harmonic transition-state theory, with the forms in equilibrium with each other, and are poor for barriers under about 0.15 eV. All methods use r²SCAN's vibrations of all the free atoms, in which any mode under 0.5 THz counts as that, but for a saddle's unstable one. Diffusion is that of a walk on the listed hops. A hop with no prefactor of its own takes that of r²SCAN's limiting one, and a form with no vibrations of its own takes the entropy of r²SCAN's lowest. The walk's count of parallel paths can be threefold off. The temperatures stand for a working chip, an accelerated test and the hottest step in making its wiring, at zero pressure. The current's force isn't calculated here. Lengths are in Å, volumes in Å³, charges in e and moments in μB. Bader charges are rough, and are left out where the program found their basins unstable.", "search": {"about": "The potential tried hops of near atoms of either element into an empty site, and of two in a chain where one alone fell back. The defect had to stay within about 5 Å across, with at most three further misplaced atoms or empty sites, and no deeper than 1.6 Å. That width left out its displaced neighbours. It sought no saddle over 7 eV. r²SCAN screened the likely hops by single points, and refined the lowest routes by climbing-image elastic bands.", "on the potential": {"forms": 3, "elastic bands": 14}, "in r²SCAN": {"single points": 4, "relaxations": 1, "elastic bands": 2}}, "supercell": [[7.5203, -7.5379, 0.0], [7.5203, 7.5379, 0.0], [0.0, 0.0, 23.0]], "top layers of the clean face, in r²SCAN": {"Zr": {"mean Bader charge": 1.44}}, "forms, with energies over each method's lowest": [{"form": 1, "energy, eV": {"r²SCAN": 0.0, "PBEsol": 0.0, "RPBE": 0.0}, "in r²SCAN": {"parts": [{"part": "Si vacancy", "site's depth under the top": 0.0, "neighbours": {"Zr": "1 at 2.66, 4 at 2.77"}, "neighbours in the perfect cell": {"Zr": "4 at 2.71, 1 at 2.73"}, "neighbours' mean Bader charges": {"Zr": 1.26}}], "structure": {"elements, in order": "Si8Zr8Si23Zr24", "positions": [[8.4603, -5.6534, 6.5], [4.7002, -1.8845, 6.5], [4.7002, 1.8845, 6.5], [12.2205, -1.8845, 6.5], [8.4603, -1.8845, 6.5], [8.4603, 1.8845, 6.5], [8.4603, 5.6534, 6.5], [12.2205, 1.8845, 6.5], [2.8201, 0.0, 7.1681], [6.5803, -3.769, 7.1681], [6.5803, 0.0, 7.1681], [6.5803, 3.769, 7.1681], [10.3404, -3.769, 7.1681], [10.3404, 0.0, 7.1681], [10.3404, 3.769, 7.1681], [14.1006, 0.0, 7.1681], [2.8194, 0.0131, 9.9358], [0.9377, 0.0134, 11.5458], [6.5801, -3.7677, 9.9161], [4.6944, -3.7645, 11.5436], [6.5793, -1.8833, 14.8447], [6.5793, -0.0006, 9.9163], [4.7012, 0.0135, 11.5457], [6.536, 1.8851, 14.9032], [6.5793, 3.77, 9.9162], [4.7009, 3.7558, 11.5456], [6.5796, 5.6539, 14.8445], [10.3398, -3.7818, 9.9359], [8.4582, -3.7818, 11.546], [10.3396, -1.94, 14.8968], [10.34, -0.0034, 9.9092], [8.4652, -0.0038, 11.5435], [10.3399, 1.8851, 14.8668], [10.34, 3.7727, 9.9093], [8.4652, 3.7733, 11.5435], [2.8191, -1.8281, 14.8969], [14.1005, -0.0009, 9.9162], [12.2147, -0.0038, 11.5436], [6.6227, -5.6527, 14.9036], [8.459, -5.6532, 9.3012], [2.8194, 1.8847, 12.2004], [0.8939, -0.0305, 14.3041], [4.6949, -1.8774, 9.2921], [6.5797, -1.8839, 12.1234], [4.6903, -3.7701, 14.3266], [4.7002, 1.8847, 9.3012], [6.6024, 1.8847, 12.1485], [4.7443, -0.03, 14.3038], [12.2151, -1.8911, 9.2921], [6.5797, 5.6535, 12.1233], [4.7446, 3.8004, 14.3039], [8.4647, -1.891, 9.2921], [10.34, -1.8907, 12.153], [8.414, -3.737, 14.3042], [8.4598, 1.8847, 9.2936], [10.34, 1.8846, 12.1405], [8.4688, 0.0028, 14.3264], [8.4647, 5.6603, 9.2921], [2.8196, -1.8776, 12.1531], [8.4689, 3.7675, 14.3264], [12.2201, 1.8847, 9.2937], [6.557, -5.6532, 12.1486], [12.2107, 0.0025, 14.3264]]}}}], "hops, with energies likewise": [{"hop": 1, "from form": 1, "to form": 1, "moves": ["Si goes 3.67 Å, from Si's site to Si's site"], "saddle, eV": {"r²SCAN": 2.03, "PBEsol": 2.03, "RPBE": 1.86}, "r²SCAN Vineyard prefactor from form 1, THz": 3.5}, {"hop": 2, "from form": 1, "to form": 1, "moves": ["Si goes 3.66 Å, from Si's site to Si's site"], "saddle, eV": {"r²SCAN": 2.26, "PBEsol": 2.26, "RPBE": 2.07}, "r²SCAN Vineyard prefactor from form 1, THz": 8.8}], "directions": {"along [001]": {"the hops in one period of r²SCAN's route, each in some orientation and sense": [1], "limiting hop": {"r²SCAN": 1, "PBEsol": 1, "RPBE": 1}, "migration barrier, eV": {"r²SCAN": 2.03, "PBEsol": 2.03, "RPBE": 1.86, "spread": "0.17 eV, or 9% of their mean size"}, "activation energy, with its formation, eV": {"r²SCAN": 3.53, "PBEsol": 3.68, "RPBE": 3.31, "spread": "0.36 eV, or 10% of their mean size"}, "rates": {"r²SCAN unstable mode, i THz": 3.7, "r²SCAN Vineyard prefactor from form 1, in the fixed cell, THz": 3.5, "log10 of the passages over one such saddle each way, per second, over the number of defects in the lowest form": {"100 °C": {"r²SCAN": -14.9, "PBEsol": -14.9, "RPBE": -12.6, "spread": 2.3}, "300 °C": {"r²SCAN": -5.3, "PBEsol": -5.3, "RPBE": -3.8}, "400 °C": {"r²SCAN": -2.7, "PBEsol": -2.7, "RPBE": -1.4, "spread": 1.3}}}, "log10 of the defect's own diffusion coefficient at 300 °C, in cm²/s": {"r²SCAN": -20.2, "PBEsol": -20.2, "RPBE": -18.7}, "log10 of δD, in cm³/s": {"100 °C": {"r²SCAN": -57.7, "PBEsol": -59.7, "RPBE": -54.8, "spread": 4.9}, "300 °C": {"r²SCAN": -41.1, "PBEsol": -42.3, "RPBE": -39.1, "spread": 3.2}, "400 °C": {"r²SCAN": -36.4, "PBEsol": -37.5, "RPBE": -34.8, "spread": 2.7}}, "limiting saddle, in r²SCAN": {"moving atoms": [{"element": "Si", "off the straight line": 0.44, "neighbours": {"Zr": "2 at 2.50, 2 at 2.87"}, "Bader charge": -1.4}], "structure": {"elements, in order": "Si8Zr8Si23Zr24", "positions": [[8.4603, -5.6534, 6.5], [4.7002, -1.8845, 6.5], [4.7002, 1.8845, 6.5], [12.2205, -1.8845, 6.5], [8.4603, -1.8845, 6.5], [8.4603, 1.8845, 6.5], [8.4603, 5.6534, 6.5], [12.2205, 1.8845, 6.5], [2.8201, 0.0, 7.1681], [6.5803, -3.769, 7.1681], [6.5803, 0.0, 7.1681], [6.5803, 3.769, 7.1681], [10.3404, -3.769, 7.1681], [10.3404, 0.0, 7.1681], [10.3404, 3.769, 7.1681], [14.1006, 0.0, 7.1681], [2.8304, -0.0114, 9.9309], [0.9769, 0.0228, 11.5311], [6.5885, -3.7836, 9.9098], [4.7002, -3.8011, 11.5284], [6.7067, -2.0815, 14.9119], [6.57, -0.0114, 9.9309], [4.7002, -0.0628, 11.5343], [4.7002, 1.8844, 14.4612], [6.57, 3.7804, 9.9309], [4.7002, 3.8317, 11.5342], [6.7067, 5.8504, 14.9119], [10.3507, -3.7576, 9.9309], [8.4972, -3.7918, 11.5311], [10.214, -1.6875, 14.9119], [10.3322, 0.0146, 9.9098], [8.4235, 0.0228, 11.5311], [10.1818, 1.8845, 14.9008], [10.3322, 3.7543, 9.9098], [8.4235, 3.7461, 11.5311], [2.6937, -2.0816, 14.9119], [14.1088, 0.0146, 9.9098], [12.2205, 0.0321, 11.5284], [6.739, -5.6535, 14.9008], [8.4818, -5.6535, 9.293], [2.884, 1.8845, 12.2358], [1.0409, 0.0104, 14.2682], [4.7002, -1.8969, 9.2802], [6.5997, -1.9323, 12.1324], [4.7003, -3.8984, 14.3191], [4.7002, 1.8845, 9.3377], [6.5164, 1.8845, 12.2358], [4.7002, -0.6054, 14.28], [12.2205, -1.8721, 9.2802], [6.5997, 5.7012, 12.1324], [4.7002, 4.3742, 14.2799], [8.4604, -1.8845, 9.2922], [10.321, -1.8367, 12.1324], [8.5612, -3.7795, 14.2682], [8.4389, 1.8845, 9.2931], [10.3143, 1.8845, 12.148], [8.3596, 0.0105, 14.2682], [8.4604, 5.6534, 9.2922], [2.8007, -1.9323, 12.1324], [8.3595, 3.7585, 14.2682], [12.2205, 1.8845, 9.2899], [6.6064, -5.6535, 12.148], [12.2205, 0.1293, 14.3191]]}}}, "across [001]": {"the hops in one period of r²SCAN's route, each in some orientation and sense": [2], "limiting hop": {"r²SCAN": 2, "PBEsol": 2, "RPBE": 2}, "migration barrier, eV": {"r²SCAN": 2.26, "PBEsol": 2.26, "RPBE": 2.07, "spread": "0.19 eV, or 9% of their mean size"}, "activation energy, with its formation, eV": {"r²SCAN": 3.76, "PBEsol": 3.91, "RPBE": 3.52, "spread": "0.38 eV, or 10% of their mean size"}, "rates": {"r²SCAN unstable mode, i THz": 4.2, "r²SCAN Vineyard prefactor from form 1, in the fixed cell, THz": 8.8, "log10 of the passages over one such saddle each way, per second, over the number of defects in the lowest form": {"100 °C": {"r²SCAN": -17.6, "PBEsol": -17.6, "RPBE": -15.0, "spread": 2.6}, "300 °C": {"r²SCAN": -6.9, "PBEsol": -6.9, "RPBE": -5.3, "spread": 1.6}, "400 °C": {"r²SCAN": -4.0, "PBEsol": -4.0, "RPBE": -2.6, "spread": 1.4}}}, "log10 of the defect's own diffusion coefficient at 300 °C, in cm²/s": {"r²SCAN": -21.8, "PBEsol": -21.8, "RPBE": -20.1}, "log10 of δD, in cm³/s": {"100 °C": {"r²SCAN": -60.3, "PBEsol": -62.3, "RPBE": -57.2, "spread": 5.1}, "300 °C": {"r²SCAN": -42.6, "PBEsol": -43.9, "RPBE": -40.6, "spread": 3.3}, "400 °C": {"r²SCAN": -37.7, "PBEsol": -38.8, "RPBE": -36.0, "spread": 2.8}}, "limiting saddle, in r²SCAN": {"moving atoms": [{"element": "Si", "off the straight line": 0.3, "neighbours": {"Zr": "2 at 2.50, 2 at 2.95"}, "Bader charge": -1.39}], "structure": {"elements, in order": "Si8Zr8Si23Zr24", "positions": [[8.4603, -5.6534, 6.5], [4.7002, -1.8845, 6.5], [4.7002, 1.8845, 6.5], [12.2205, -1.8845, 6.5], [8.4603, -1.8845, 6.5], [8.4603, 1.8845, 6.5], [8.4603, 5.6534, 6.5], [12.2205, 1.8845, 6.5], [2.8201, 0.0, 7.1681], [6.5803, -3.769, 7.1681], [6.5803, 0.0, 7.1681], [6.5803, 3.769, 7.1681], [10.3404, -3.769, 7.1681], [10.3404, 0.0, 7.1681], [10.3404, 3.769, 7.1681], [14.1006, 0.0, 7.1681], [2.8201, 0.0481, 9.9298], [0.9565, 0.0737, 11.5362], [6.5491, -3.769, 9.9041], [4.6552, -3.769, 11.5289], [6.3713, -1.7736, 14.9059], [6.5803, 0.0, 9.9188], [4.6837, 0.0737, 11.5363], [6.7893, 1.7736, 14.9059], [6.6114, 3.769, 9.9042], [4.7617, 3.7689, 11.5153], [6.7892, 5.7642, 14.906], [10.3404, -3.769, 9.9742], [8.3987, -3.769, 11.5152], [10.3404, -3.769, 14.5929], [10.3404, -0.0482, 9.9298], [8.4768, -0.0737, 11.5363], [10.3404, 1.7159, 14.8888], [10.3404, 3.7689, 9.9019], [8.5054, 3.769, 11.5289], [2.8201, -1.7159, 14.8888], [14.1006, 0.0, 9.9188], [12.204, -0.0737, 11.5362], [6.3712, -5.7643, 14.906], [8.4535, -5.6327, 9.2958], [2.8201, 1.9714, 12.2564], [0.9343, 0.1227, 14.2839], [4.6814, -1.8618, 9.2872], [6.4988, -1.8614, 12.1253], [4.5601, -3.7689, 14.3026], [4.7071, 1.9052, 9.2958], [6.6617, 1.8614, 12.1253], [4.7058, 0.1227, 14.2839], [12.2273, -1.9053, 9.2959], [6.6617, 5.6765, 12.1253], [5.296, 3.7689, 14.2546], [8.4535, -1.9053, 9.2959], [10.3404, -1.9715, 12.2564], [7.8645, -3.769, 14.2545], [8.4791, 1.8618, 9.2872], [10.3404, 1.8322, 12.1462], [8.4547, -0.1227, 14.2839], [8.4791, 5.6761, 9.2872], [2.8201, -1.8322, 12.1462], [8.6004, 3.7689, 14.3026], [12.2017, 1.8618, 9.2873], [6.4988, -5.6765, 12.1253], [12.2261, -0.1227, 14.2839]]}}}}, "for reference, copper's vacancy on (111), calculated alike": {"migration barrier, eV": {"r²SCAN": 0.74, "PBEsol": 0.75, "RPBE": 0.63}, "activation energy, with its formation, eV": {"r²SCAN": 1.61, "PBEsol": 1.68, "RPBE": 1.35}}, "run_times": ["r²SCAN relaxation of the crystal, and its stresses in each functional, in the DFT code (4 atoms): 122 s on 16 vCPUs (AMD EPYC).", "r²SCAN relaxation of the clean face in the DFT code (8 atoms): 14 s on 16 vCPUs (Intel Xeon).", "r²SCAN relaxation, 2 runs (63 to 64 atoms): 10 to 11 s each on one H100.", "r²SCAN single point, with a search for lower electronic states, in the DFT code, 4 runs (63 to 64 atoms): 119 to 357 s each on 16 vCPUs (AMD EPYC, Intel Xeon).", "PBEsol single point, with a search for lower electronic states, in the DFT code (64 atoms): 13 s on one H100.", "RPBE single point, with a search for lower electronic states, in the DFT code (64 atoms): 15 s on one H100.", "r²SCAN vibrations in the DFT code (64 atoms): 23 s on one H100.", "search for forms and paths on a learned potential (63 atoms): 125 s on 16 vCPUs (AMD EPYC).", "r²SCAN single points on proposed structures in the DFT code (63 atoms): 63 s on 16 vCPUs (AMD EPYC).", "r²SCAN climbing-image elastic band in the DFT code, 2 runs (63 atoms): 24 to 28 s each on one H100.", "PBEsol single point, with a search for lower electronic states, in the DFT code, 3 runs (63 atoms): 61 to 89 s each on 16 vCPUs (Intel Xeon).", "RPBE single point, with a search for lower electronic states, in the DFT code, 3 runs (63 atoms): 63 to 185 s each on 16 vCPUs (AMD EPYC, Intel Xeon).", "r²SCAN vibrations, for some of the atoms, in the DFT code, 6 runs (63 atoms): 1,047 to 2,333 s each on 16 vCPUs (AMD EPYC, Intel Xeon)."]}